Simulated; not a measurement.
{"formula": "Cs2MnTe2", "space_group": "Ibam", "property": "magnetic ground state among collinear orders", "method": {"name": "r²SCAN+rVV10", "program": "dft", "known_error": "On insulators without a U in our tests, it told rightly whether a magnet has a net moment or is an antiferromagnet in 124 of 135, missed measured ordered moments by 0.4 μB on average, and gave an order to 9 of 22 that really have none. Its competing phases and elements may have used one too. Put on one zero, their energies agreed within 0.13 meV per atom in nine of ten, but about one magnetic run in fifty ended in another state."}, "notes": ["The moments are spins alone, and a site's is that within a sphere whose radius is about 0.4 of its atom's shortest bond.", "The values with spin–orbit coupling rest on a further run, with no atom moved and the spins started along c. All the others leave it out.", "Without a U, the gap in r²SCAN+rVV10 of a compound with moments on an open d shell can be several times too narrow.", "With spin–orbit coupling a gap in r²SCAN+rVV10 is usually too narrow, so it needn't be nearer the real one than the gap without."], "caution": "Some of these results are doubtful; see the notes after them.", "values": {"magnetic_order": "antiferromagnetic", "kind_of_order_is_decided_in_this_method": true, "net_moment_μB_per_formula_unit": 0.0, "site_moments_μB": {"Mn": [4.33, -4.33]}, "with_spin_orbit": {"sizes_of_spin_moments_μB": {"Mn": 4.32}}, "without_it_on_the_same_k_points": {"sizes_of_spin_moments_μB": {"Mn": 4.33}}, "list_of_orders": [{"order": "the ground state's order (spins opposed in all of the Mn–Mn pairs at 3.60 Å, none at 7.89 Å and all at 8.58 Å)", "energy_meV_per_magnetic_atom": -89}, {"order": "spins opposed in all of the Mn–Mn pairs at 3.60 Å, none at 7.89 Å and none at 8.58 Å", "energy_meV_per_magnetic_atom": -89}, {"order": "spins opposed in all of the Mn–Mn pairs at 3.60 Å, all at 7.89 Å and half at 8.58 Å", "energy_meV_per_magnetic_atom": -89}, {"order": "spins opposed in half of the Mn–Mn pairs at 3.60 Å, none at 7.89 Å and half at 8.58 Å", "energy_meV_per_magnetic_atom": -47}, {"order": "parallel spins", "energy_meV_per_magnetic_atom": 0}]}, "structure": {"cell": {"a": 7.918, "b": 15.237, "c": 7.089}, "sites": [["Cs", "8j", 0.1684, 0.3541, 0], ["Mn", "4a", 0, 0, 0.25], ["Te", "8j", 0.1826, 0.1002, 0]], "relaxed_in": "r²SCAN+rVV10", "starting_structure": "a measured one from the Crystallography Open Database"}, "ground_state": {"method": "r²SCAN+rVV10", "program": "dft", "energy_above_hull_meV_per_atom": 0}, "notes_on_the_results": {"notes": ["By their coarse meshes of k-points, the list's energies can be several meV off.", "Spins are opposed in all of the Mn–Mn pairs at 3.54 Å. The spins form alternating (011) layers, 3.2 Å apart.", "This is the lowest state found from eight collinear starts. The list's distances and energies, per Mn, are from rougher runs with fewer k-points, on the structure relaxed from parallel spins. With the two compared states relaxed and with the full k-points, this state lies 95 meV per Mn below parallel spins. The list leaves out further states, from −47 up."]}}